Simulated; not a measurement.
{"property": "adsorption energy", "adsorbate": "SiH3(NMe2)", "adsorbate_name": "(dimethylamino)silane", "adsorbate_formula": "C2H9NSi", "surface": "a free monolayer of WS₂", "series": ["Adsorption of the dimethylaminosilanes on a free monolayer of WS₂, changing the number of amino groups", "Adsorption of the monoaminosilanes on a free monolayer of WS₂, changing the amino group", "Adsorption of SiH3(NMe2) on layered materials, changing the material"], "definition": "The energy of the slab with one adsorbate, less those of the relaxed clean slab and the free adsorbate, so that a negative one means binding. It has no zero-point, thermal or spin–orbit term.", "method": "Plane-wave PAW DFT, with a dipole correction and Gaussian smearing of 0.01 eV, extrapolated to none. r²SCAN+rVV10 relaxed the slabs at a cutoff of 570 eV with a shifted 2×2 mesh. rev-vdW-DF2, RPBE-D3, HSE06-D3 and ωB97M-V are self-consistent single points on those structures, at 510 eV (570 for ωB97M-V). D3 is the dftd3 library's, with zero damping for RPBE and Becke–Johnson damping for HSE06. The free adsorbate is in a box, at Γ, relaxed from a conformer that the learned potential OrbMol chose. The DFT code's cutoffs are the middle of a smooth edge, and its single points have its search for lower electronic states. The slab's runs have no spin, and that with the adsorbate was tested for a magnetic state.", "slab": "The sheet has the bulk crystal's lattice, and one atom is held so that it can't drift. Its cell has 32 S and 16 W, and one adsorbate on one side, which is 0.72 per nm².", "search": "The learned potential PET-MAD with D3 and another learned potential proposed poses from 240 starts and 48 further moves. DFT took a few steps in 10 trials, and went on to relax 4. The search was for the whole molecule, and didn't look for its reactions, whose products may lie much lower. Starts were put in contact, so a barrier may lie between the gas and a structure here.", "known_errors": "Against 9 measured energies of hydrocarbons, N₂ and CO on graphite or graphene, r²SCAN+rVV10 passed our check. It missed them by 0.01 eV on average (3% of their mean), and changes between like cases by 0.02 eV (7%). The other methods' errors in the energies were 6% in rev-vdW-DF2 and 6% in RPBE-D3. None of those adsorbates had Si, so this case counts as unchecked. In 76 adsorptions of molecules on silicon and, less often, its oxide and nitride, mostly weak ones, the mean differences from our values corrected to CCSD(T) were 8% (0.05 eV) for r²SCAN+rVV10, 10% for rev-vdW-DF2, 12% for ωB97M-V, 15% for RPBE-D3 and 17% for HSE06-D3. In 70 random cases, two searches that were at least as thorough as this one differed by over 0.05 eV in five (by up to 1.2 eV, or about 50%), and in a sixth only one of them found a minimum with the molecule whole. So a lower structure is missed in a few per cent or more. In 25 cases, 1.3 to 2 times the area moved the energy by 0.02 eV on average (1%), and 0.19 at most. In 27 cases on nine crystalline faces, a slab half as thick again moved it by 0.01 eV on average (1%) and 0.08 at most, but on rutile TiO₂(110) the thickness moved it by up to 0.3 eV (12%).", "adsorption_energy_eV": {"r²SCAN+rVV10": -0.45, "rev-vdW-DF2": -0.44, "RPBE-D3": -0.51, "HSE06-D3": -0.66, "ωB97M-V": -0.55}, "agreement": "The 5 functionals agree on the sign. They span 0.22 eV, or 49% of r²SCAN+rVV10's value.", "in_r²SCAN+rVV10": {"geometry": {"about": "A bond here is a distance within 0.4 Å of the sum of two covalent radii, or 0.3 Å with H.", "binding": "No atom of it is within bonding distance of the surface, and it has no ordinary hydrogen bond.", "pair_that_comes_nearest_to_a_bond_ang": {"adsorbate H to surface S": 2.92}, "height_of_its_lowest_N_over_the_outermost_S_ang": 3.01, "largest_move_in_the_slab_but_for_H_ang": {"S": 0.01}, "shortest_distance_to_its_periodic_images_ang": 8.03}, "parts_of_the_energy_eV": {"straining_the_slab": 0.0, "straining_the_adsorbate": 0.01, "joining_the_two_in_those_shapes": -0.46}, "rVV10's_term_within_the_whole_eV": -0.32, "bader_charges_e": {"net_on_the_adsorbate's_atoms": 0.02}, "dipole_of_the_free_adsorbate_debye": 1.03, "shift_of_the_vacuum_level_on_adsorption_eV": -0.15, "structure": {"about": "In Å, from the slab's nearest atom, with z along the outward normal.", "cell_ang": [[12.682, 0.0, 0.0], [-6.341, 10.983, 0.0], [0.0, 0.0, 24.0]], "adsorbate": ["Si 3.03 -1.75 3.44", "H 4.17 -1.00 2.87", "H 2.95 -3.12 2.87", "H 3.25 -1.88 4.91", "C 0.31 -1.58 3.27", "N 1.58 -0.92 3.02", "C 1.52 0.51 3.27", "H -0.48 -1.13 2.66", "H -0.01 -1.51 4.32", "H 0.38 -2.64 3.00", "H 0.73 0.97 2.66", "H 1.29 0.75 4.33", "H 2.46 0.99 3.01"], "nearest_atoms_of_the_slab": ["S 0.00 0.00 0.00", "S 1.58 -2.75 0.01", "S 3.17 0.00 0.01", "S -1.59 -2.75 0.00", "S 1.58 2.75 0.01", "S 4.76 -2.75 0.01", "S 3.17 -5.49 0.01", "S 6.34 0.00 0.01", "S -3.17 0.00 0.01", "S -1.59 2.75 0.01"]}}, "orbital_levels_from_the_vacuum_eV": {"about": "A thin slab's edges differ from a thick crystal's, and may be those of either face. An empty level within 1.2 eV of the vacuum is left out.", "r²SCAN+rVV10": {"clean_slab_over_the_whole_zone": {"highest_filled": -5.95, "lowest_empty": -3.98}, "free_adsorbate": {"highest_filled": -5.36}, "clean_slab_on_the_mesh": {"highest_filled": -6.01, "lowest_empty": -3.9}, "with_the_adsorbate_on_the_mesh": {"highest_filled": -5.56, "lowest_empty": -3.75, "shares_of_those_on_the_adsorbate": [0.94, 0.0]}}, "HSE06": {"clean_slab_over_the_whole_zone": {"highest_filled": -6.12, "lowest_empty": -3.79}, "free_adsorbate": {"highest_filled": -6.06}, "clean_slab_on_the_mesh": {"highest_filled": -6.19, "lowest_empty": -3.69}, "with_the_adsorbate_on_the_mesh": {"highest_filled": -6.05, "lowest_empty": -3.57, "shares_of_those_on_the_adsorbate": [0.08, 0.0]}}}, "runs_below": "They are those on the slab with its adsorbate, and any that ran out of memory. The references' had like inputs, and are left out with their warnings. The first steps were stopped after six on purpose, which the DFT code can call a failure.", "run_times": ["relaxations with a learned potential, and not DFT (61 atoms): 39 s on one shared H100.", "search for poses with the learned potential PET-MAD-S 1.6.0 and D3 (61 atoms): 441 s on 16 vCPUs (AMD EPYC).", "r²SCAN+rVV10 first steps from several poses in the DFT code, 3 runs (61 atoms): 196 to 481 s each on 8 vCPUs (AMD EPYC).", "r²SCAN+rVV10 relaxation, 2 runs (61 atoms): 41 to 52 s each on 8 vCPUs (AMD EPYC).", "r²SCAN+rVV10 single point, 2 runs (61 atoms): 242 to 343 s each on 8 vCPUs (AMD EPYC).", "rev-vdW-DF2 and RPBE single points (61 atoms): 62 s on 8 vCPUs (AMD EPYC).", "HSE06 single point (61 atoms): 16 s on one H200.", "ωB97M-V single point (61 atoms): 39 s on one H200."]}